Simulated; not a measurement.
{"formula": "Mg2ZnGa", "space_group": "P2_1/m", "property": "phonon-limited electrical resistivity", "method": {"name": "An attempt at harmonic phonons and their coupling to the electrons by linear response in r²SCAN, without spin–orbit coupling", "program": "dft", "known_error": "In our tests, several metals that have been made had an imaginary phonon in PBEsol, and of the 48 that didn't, three had one in r²SCAN."}, "structure": {"cell": {"a": 5.384, "b": 4.256, "c": 6.759, "beta": 107.99}, "sites": [["Mg", "2e", 0.1786, 0.25, 0.4238], ["Mg", "2e", 0.1866, 0.25, 0.9189], ["Zn", "2e", 0.6378, 0.25, 0.2867], ["Ga", "2e", 0.6451, 0.25, 0.7844]], "relaxed_in": "r²SCAN", "starting_structure": "a calculated one from the Alexandria database"}, "values": {"resistivity_300K_microohm_cm": null}, "ground_state": {"method": "r²SCAN", "program": "dft", "energy_above_hull_meV_per_atom": 28, "magnetic_order": "none"}, "notes_on_the_results": {"notes": ["No value is given. In r²SCAN it has an imaginary harmonic phonon, of 5.8i meV at q = (0, 0.5, 0) in the reciprocal axes of the cell that is given. The crystal may distort, or be held by its atoms' own motion, or the functional may be wrong. Over the two modes of that frequency, Mg has 39% of the atoms' mean square displacement, Zn 33% and Ga 28%. That displacement is 66% in the plane of a and c and 34% along b. Of the mean square motion between Mg and its nearest neighbours (Zn and Ga), 3% is along the bonds and the rest across them."]}, "run_times": {"this_property": ["r²SCAN single point (8 atoms, 72 k-points): 6 s on 4 vCPUs (Intel Xeon).", "r²SCAN single point (8 atoms, 560 k-points): 9 s on 16 vCPUs (Intel Xeon).", "r²SCAN relaxation, 2 runs (8 atoms): 10 s (240 k-points, 6 steps) and 11 s (560 k-points, 5 steps) on 16 vCPUs (Intel Xeon).", "r²SCAN DFPT electron–phonon coupling with its ground state, Boltzmann resistivity and Eliashberg equations, stopped early after an imaginary phonon (8 atoms, 324 k-points, 12-point q-mesh): 3.2 min on 60 vCPUs (Intel Xeon).", "Together these used 3.3 vCPU-hours."]}}